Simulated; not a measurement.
{"formula": "Ga2SbSe4", "space_group": "P4/nnc", "property": "Mössbauer parameters", "of": {"nucleus": "121Sb"}, "method": {"name": "r²SCAN+rVV10", "program": "dft", "known_error": "In our tests its isomer shifts missed 16 measured ones by 0.5 mm/s on average, and its quadrupole couplings missed 83 measured ones of various elements, three of them Sb's, by 10% in the median."}, "notes": ["The parameters are for atoms at rest. Velocities are for the γ ray of 37.13 keV. The coupling is eQVzz, for the ground level's tabulated quadrupole moment Q of −543 mb (Stone, IAEA, INDC(NDS)-0833, 2021).", "The isomer shift is against InSb, from the density at the nucleus by a straight line that is fitted to the measured shifts of 16 sites. In our tests that line put InSb itself at +0.47 mm/s, and not at zero. How well it ranks similar crystals hasn't been tested.", "Spin–orbit coupling is left out, which can move the gradients at and beside Sb. In our tests it moved some heavy elements' by next to nothing, and Bi's in Bi₂Se₃ by over half.", "The remaining notes are on the crystal's structure and ground state.", "The gap in r²SCAN+rVV10 is typically 20 to 30% too narrow, by our tests."], "values": {"sites": {"Sb": {"isomer_shift_mm_per_s": -6.43, "quadrupole_coupling_mm_per_s": 14.37, "Vzz_1e21_V_per_m2": -32.8, "asymmetry": 0, "Vzz_axis": "along c (towards a neighbouring Sb)"}}}, "structure": {"origin_choice": 2, "cell": {"a": 7.666, "c": 12.523}, "sites": [["Ga", "4c", 0.25, 0.75, 0.75], ["Ga", "4d", 0.25, 0.75, 0], ["Sb", "4e", 0.25, 0.25, 0.128], ["Se", "16k", 0.0746, 0.585, 0.126]], "relaxed_in": "r²SCAN+rVV10", "starting_structure": "a guess, made by putting other elements into another crystal's structure, and relaxing or resizing it with learned potentials"}, "ground_state": {"method": "r²SCAN+rVV10", "program": "dft", "energy_above_hull_meV_per_atom": 0, "magnetic_order": "none"}, "notes_on_the_results": {"notes": ["By Löwdin's projections, Sb's valence shell holds 1.92 s and 2.60 p electrons, of which the p orbital along the axis of Vzz holds 1.07 electrons, and the two across it 0.77 each on average. These counts move charge from anions to cations, so they compare only between sites with like neighbours, and to about 0.03 electron. In our tests such counts followed large changes of a gradient, but not always those of about 10%. In a few test crystals an s electron was worth about −19 mm/s of shift, and a p electron +1."]}, "run_times": {"this_property": ["r²SCAN+rVV10 single point with electric field gradients (28 atoms, 75 k-points): 19 s on 16 vCPUs (AMD EPYC).", "r²SCAN+rVV10 single point (28 atoms, 75 k-points): 30 s on 16 vCPUs (AMD EPYC).", "Together these used 13 vCPU-minutes."]}}